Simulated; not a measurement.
{"film": "amorphous InGaZnO₄ of low density (5.24 g/cm³)", "defect": "none", "method": "Plane-wave PAW DFT in VASP 6.6.1, with the potentials In_d, Ga_d_GW, Zn, O and H, at 450 eV, in a periodic amorphous cell of about 72 metal atoms, made self-consistent at the one k-point (¼, ¼, ¼). Each run begins with a rough one in PBEsol, which in a charged cell gives a BRMIX warning, as it starts from neutral atoms. Every run is a single point at a structure that r²SCAN relaxed in our DFT code, in a cell that a learned potential had quenched. r²SCAN and LAK are meta-GGAs, and HSE06 is a screened hybrid. A quadrupole coupling, as NMR sees it, is C_Q = eQV_zz/h, where V_zz is the largest principal value in size of the electric field gradient at the nucleus, with the atoms at rest and no spin. η is that tensor's asymmetry, from 0 to 1, and near 1 the sign of C_Q means little. Q is 2.85783 for ²H, −25.58 for ¹⁷O, 772 for ¹¹⁵In, 107 for ⁷¹Ga and 122 for ⁶⁷Zn, in mb (Pyykkö, Mol. Phys. 116, 1328, 2018), the last good to 8%. The cores are frozen, so their polarisation is left out. Semicore r²SCAN frees the s and p shells under the metals' d shells, with their _sv_GW potentials at 520 eV. In, Ga and Zn count as bonded to O within 2.65, 2.35 and 2.5 Å, and to H within 2.45, 2.2 and 2.25, and H to O within 1.3.", "film's_making": "The film is modelled by 8 cubic, periodic and stoichiometric cells of 168 atoms, with no surface and no hydrogen of their own. A learned potential cooled each from a melt, at 10 K/ps from 1,900 to 700 K, in a swollen box that it then released, which left it less dense, with wider voids. r²SCAN relaxed the cells to zero pressure, though a cube keeps a shear stress of about 1 GPa, and aged them: it put a vacancy (neutral, and +2) or a proton at each O, or a hydride beside each metal atom, relaxed, undid that and relaxed again, and kept any form that was over 0.04 eV lower with no O–O or metal–metal bond. A wider search can still find lower ones. A sputtered or ALD film isn't made so, and its structure may differ.", "known_errors": "Against PySCF's r²SCAN with all electrons in 11 small molecules, the gradients at In, Ga and Zn were on average 10 to 12% too small with the usual potentials, and 2 to 4% with semicore ones, which free the next s and p shells. With either they were about 4% too small at O, and 3% too large at H. In four cells of amorphous InGaZnO₄, semicore potentials raised In's by 10%, Ga's by 9% and Zn's by 4%. No value here is corrected for that. In five defects' cells with the usual potentials, a cutoff of 600 eV or four k-points moved an element's in r²SCAN by under 1% on average. No larger cell was tried, and no second code has repeated a film.", "lab_check": "Against seven measured couplings of Zn, Ga and O in crystalline oxides and hydroxides, r²SCAN's median miss was 20%, which misses our bar of 15%, LAK's 20% and HSE06's 18%. r²SCAN's were 20 to 26% too small at three Ga, 43% at the one Zn, and up to 17% too large at three O. With semicore potentials, which we tried afterwards, its median miss was 18%. We found none at In or H, or in a film.", "series": "Quadrupole couplings: perfect cells of amorphous InGaZnO₄ of low density (5.24 g/cm³)", "cell": {"name": "cell 2", "atoms": "In24 Ga24 Zn24 O96", "side_Å": 13.11, "film's_density_g/cm³": 5.24}, "¹¹⁵In": {"columns": "the atom (and its neighbours), its shortest and longest bonds in Å, C_Q in MHz in r²SCAN, LAK, HSE06 and semicore r²SCAN, and η in r²SCAN", "rows": ["0 (5 O) 2.04 2.28 152 150 160 152 0.72", "1 (5 O) 2.05 2.30 254 252 267 274 0.73", "2 (6 O) 2.10 2.33 54 52 57 -52 0.96", "3 (6 O) 2.10 2.50 -246 -243 -260 -257 0.35", "4 (6 O) 2.08 2.28 -158 -156 -167 -164 0.85", "5 (6 O) 2.12 2.36 99 98 105 129 0.84", "6 (6 O) 2.12 2.40 231 227 243 251 0.34", "7 (5 O) 2.05 2.29 -189 -186 -201 -213 0.38", "8 (5 O) 2.01 2.21 -355 -350 -377 -375 0.85", "9 (7 O) 2.11 2.63 181 179 189 201 0.86", "10 (5 O) 2.09 2.17 104 101 108 117 0.69", "11 (5 O) 2.11 2.25 233 231 244 259 0.90", "12 (5 O) 2.05 2.23 241 239 253 256 0.88", "13 (5 O) 2.03 2.42 -319 -315 -342 -348 0.65", "14 (6 O) 2.14 2.30 57 57 60 61 0.75", "15 (4 O) 2.01 2.17 272 266 289 300 0.82", "16 (5 O) 2.05 2.38 -228 -225 -241 -237 0.40", "17 (5 O) 2.06 2.26 227 224 236 242 0.56", "18 (4 O) 2.03 2.13 221 217 235 236 0.71", "19 (6 O) 2.10 2.51 177 175 187 189 0.76", "20 (4 O) 2.04 2.28 -425 -419 -457 -476 0.48", "21 (5 O) 2.09 2.25 242 238 256 275 0.33", "22 (5 O) 2.03 2.35 -241 -238 -254 -255 0.70", "23 (5 O) 2.07 2.21 -101 -100 -109 -115 0.34"], "mean_size_of_C_Q_MHz": {"all": {"r²SCAN": 208, "LAK": 206, "HSE06": 221, "semicore r²SCAN": 227}, "the 3 with 4 O": {"r²SCAN": 306, "LAK": 301, "HSE06": 327, "semicore r²SCAN": 338}, "the 13 with 5 O": {"r²SCAN": 222, "LAK": 219, "HSE06": 234, "semicore r²SCAN": 240}, "the 7 with 6 O": {"r²SCAN": 146, "LAK": 144, "HSE06": 154, "semicore r²SCAN": 157}}}, "⁷¹Ga": {"columns": "the atom (and its neighbours), its shortest and longest bonds in Å, C_Q in MHz in r²SCAN, LAK, HSE06 and semicore r²SCAN, and η in r²SCAN", "rows": ["24 (4 O) 1.86 1.94 19.9 20.2 20.8 21.2 0.33", "25 (4 O) 1.81 1.89 15.7 15.6 16.2 16.8 0.72", "26 (4 O) 1.83 1.89 11.6 11.5 11.9 12.9 0.25", "27 (4 O) 1.86 1.92 25.4 25.6 26.1 28.1 0.17", "28 (4 O) 1.80 1.94 20.5 20.6 -21.3 22.3 0.99", "29 (4 O) 1.85 1.94 17.5 17.6 18.1 18.8 0.80", "30 (4 O) 1.82 1.91 16.1 16.3 16.9 17.7 0.12", "31 (4 O) 1.77 1.90 -24.1 -24.2 -25.2 -25.8 0.39", "32 (5 O) 1.86 2.25 -10.8 -10.9 -11.2 -11.7 0.35", "33 (5 O) 1.84 2.13 -19.5 -19.6 -20.3 -21.3 0.33", "34 (4 O) 1.82 1.85 -6.2 -6.2 -6.4 -6.4 0.66", "35 (4 O) 1.83 1.86 12.5 12.6 13.1 13.8 0.54", "36 (4 O) 1.80 1.89 28.2 28.1 29.1 30.6 0.67", "37 (4 O) 1.79 1.87 -19.8 -19.7 -20.6 -21.7 0.89", "38 (4 O) 1.81 1.88 13.5 13.5 13.9 14.7 0.55", "39 (5 O) 1.88 1.96 13.7 13.8 14.1 14.8 0.39", "40 (4 O) 1.84 1.88 18.2 18.3 18.8 19.9 0.74", "41 (4 O) 1.85 1.93 -18.3 -18.4 -19.0 -20.2 0.55", "42 (4 O) 1.82 1.86 8.6 8.6 9.1 10.0 0.68", "43 (4 O) 1.83 1.87 11.9 12.0 12.5 13.1 0.83", "44 (4 O) 1.81 1.91 21.1 21.1 21.9 23.0 0.89", "45 (4 O) 1.81 1.89 -9.0 -8.9 -9.3 -9.5 0.89", "46 (4 O) 1.80 1.89 -17.5 -17.6 -18.4 -19.2 0.93", "47 (5 O) 1.85 2.15 -17.3 -17.4 -18.0 -18.7 0.39"], "mean_size_of_C_Q_MHz": {"all": {"r²SCAN": 16.5, "LAK": 16.6, "HSE06": 17.2, "semicore r²SCAN": 18.0}, "the 20 with 4 O": {"r²SCAN": 16.8, "LAK": 16.8, "HSE06": 17.4, "semicore r²SCAN": 18.3}, "the 4 with 5 O": {"r²SCAN": 15.3, "LAK": 15.4, "HSE06": 15.9, "semicore r²SCAN": 16.6}}}, "⁶⁷Zn": {"columns": "the atom (and its neighbours), its shortest and longest bonds in Å, C_Q in MHz in r²SCAN, LAK, HSE06 and semicore r²SCAN, and η in r²SCAN", "rows": ["48 (5 O) 1.97 2.16 18.7 19.3 19.1 19.7 0.90", "49 (4 O) 1.98 2.09 18.4 18.5 18.4 19.3 0.28", "50 (5 O) 1.91 2.42 -30.7 -31.1 -32.4 -31.4 0.14", "51 (4 O) 1.93 2.00 25.6 26.1 26.0 26.1 0.23", "52 (4 O) 1.94 2.04 -13.3 -13.6 -13.8 -13.1 0.93", "53 (5 O) 1.96 2.16 12.2 12.6 12.5 11.7 0.69", "54 (4 O) 1.94 2.02 53.7 54.9 53.8 55.6 0.12", "55 (4 O) 1.90 2.06 -20.0 -20.2 -21.0 -20.9 0.49", "56 (4 O) 1.88 2.21 31.1 31.5 -32.1 -32.7 0.98", "57 (4 O) 1.92 2.22 27.7 28.3 28.4 28.7 0.93", "58 (4 O) 1.96 2.08 25.7 26.2 26.0 26.9 0.13", "59 (5 O) 1.93 2.39 -24.5 -24.9 -25.6 -24.0 0.84", "60 (4 O) 1.91 2.03 19.9 20.2 20.2 20.9 0.09", "61 (4 O) 1.92 2.14 24.2 24.7 -24.9 -25.1 0.99", "62 (4 O) 1.92 2.06 -25.9 -26.2 -27.2 -26.9 0.24", "63 (5 O) 2.00 2.18 -20.2 -20.7 -20.9 -21.0 0.94", "64 (4 O) 1.96 2.00 26.1 26.6 26.4 27.1 0.48", "65 (4 O) 1.94 2.03 38.3 39.1 38.5 39.1 0.33", "66 (4 O) 1.95 2.00 -8.8 -8.9 -9.2 -9.0 0.54", "67 (4 O) 1.88 2.05 -26.8 -27.0 -28.1 -27.8 0.18", "68 (5 O) 1.92 2.26 -13.3 -13.6 -14.0 -12.9 0.05", "69 (4 O) 1.86 2.17 -38.7 -38.9 -40.7 -39.3 0.36", "70 (5 O) 1.97 2.27 34.4 35.5 34.7 35.8 0.43", "71 (4 O) 1.93 2.04 16.8 17.2 17.2 17.9 0.07"], "mean_size_of_C_Q_MHz": {"all": {"r²SCAN": 24.8, "LAK": 25.2, "HSE06": 25.5, "semicore r²SCAN": 25.5}, "the 17 with 4 O": {"r²SCAN": 25.9, "LAK": 26.4, "HSE06": 26.6, "semicore r²SCAN": 26.8}, "the 7 with 5 O": {"r²SCAN": 22.0, "LAK": 22.5, "HSE06": 22.7, "semicore r²SCAN": 22.4}}}, "¹⁷O": {"columns": "the atom (and its neighbours), its shortest and longest bonds in Å, C_Q in MHz in r²SCAN, LAK, HSE06 and semicore r²SCAN, and η in r²SCAN", "rows": ["72 (In2GaZn) 1.88 2.29 -2.80 -2.69 -2.89 -2.80 0.93", "73 (In2Zn) 1.97 2.16 -5.97 -5.64 -6.27 -5.95 0.80", "74 (Ga2Zn) 1.87 1.96 4.56 4.31 4.67 4.56 0.57", "75 (InGa2Zn) 1.85 2.39 4.25 4.09 4.34 4.25 0.90", "76 (In2Zn) 1.92 2.09 5.29 4.90 5.47 5.28 0.67", "77 (In2Zn2) 1.98 2.19 -2.09 -1.95 -2.25 -2.08 0.50", "78 (In2Zn) 2.03 2.17 4.15 3.83 4.39 4.14 0.74", "79 (InGaZn2) 1.85 2.16 2.66 2.48 2.78 2.66 0.91", "80 (In3Zn) 2.04 2.30 3.75 3.41 4.02 3.76 0.52", "81 (In2Zn2) 1.92 2.21 -1.87 -1.80 -1.81 -1.85 0.72", "82 (InGa2Zn) 1.87 2.42 3.03 2.80 3.20 3.03 0.83", "83 (In2Ga2) 1.86 2.42 2.66 -2.52 2.75 -2.66 1.00", "84 (InGaZn) 1.85 2.07 4.40 4.02 4.61 4.40 0.53", "85 (In2Zn2) 1.92 2.16 2.16 1.96 2.30 2.16 0.59", "86 (Ga2Zn) 1.80 1.91 5.46 5.11 5.67 5.47 0.43", "87 (In2Zn) 2.00 2.05 4.60 4.35 4.77 4.59 0.61", "88 (Ga2Zn) 1.86 2.00 -2.21 -2.13 -2.32 -2.22 0.68", "89 (InGaZn2) 1.92 2.25 1.70 1.60 1.74 1.69 0.80", "90 (In2GaZn) 1.83 2.63 4.22 3.97 4.35 4.22 0.04", "91 (In2Zn2) 1.96 2.21 -1.82 -1.63 -1.94 -1.82 0.85", "92 (InZn3) 1.91 2.25 2.11 1.98 2.07 2.10 0.66", "93 (Ga3) 1.84 1.94 4.10 3.83 4.25 4.11 0.76", "94 (Ga2Zn) 1.81 2.25 5.55 5.14 5.75 5.57 0.56", "95 (In2Ga) 1.85 2.20 5.02 4.61 5.22 5.01 0.60", "96 (InGaZn2) 1.87 2.21 3.26 3.09 3.38 3.27 0.86", "97 (Ga2Zn) 1.83 1.96 -4.45 -4.20 -4.60 -4.46 0.86", "98 (InGaZn) 1.81 2.13 6.07 5.60 6.32 6.06 0.04", "99 (In2Ga) 1.87 2.13 5.34 4.91 5.59 5.34 0.32", "100 (GaZn2) 1.84 1.93 4.11 3.83 4.25 4.11 0.26", "101 (InGa2Zn) 1.89 2.42 -2.66 -2.54 -2.77 -2.67 0.50", "102 (Ga2Zn) 1.82 1.97 4.34 4.08 4.47 4.35 0.76", "103 (In2Zn2) 1.93 2.16 2.24 2.08 2.37 2.24 0.68", "104 (In3Zn) 2.02 2.22 1.80 1.80 1.82 1.81 0.23", "105 (Ga2Zn) 1.80 1.95 5.00 4.63 5.19 5.00 0.76", "106 (InGa2) 1.83 2.06 4.87 4.44 5.14 4.88 0.41", "107 (In4) 2.10 2.36 3.12 3.00 3.25 3.10 0.07", "108 (In2Ga) 1.89 2.21 6.34 5.94 6.59 6.34 0.24", "109 (Ga3) 1.85 1.92 5.90 5.56 6.10 5.92 0.15", "110 (In3Ga) 1.91 2.51 3.34 3.22 3.42 3.33 0.20", "111 (InZn2) 1.90 2.05 -4.84 -4.58 -5.06 -4.83 0.97", "112 (In2Zn2) 2.03 2.16 2.23 -2.15 2.28 2.22 0.92", "113 (In2GaZn) 1.84 2.40 -3.23 -3.11 -3.33 -3.25 0.87", "114 (In2Zn) 1.90 2.12 4.07 3.73 4.27 4.07 0.75", "115 (Ga2Zn) 1.84 2.14 -5.55 -5.24 -5.77 -5.58 0.50", "116 (InGaZn) 1.77 2.09 4.40 4.06 4.55 4.39 0.68", "117 (In2Zn2) 1.99 2.16 -2.63 -2.43 -2.75 -2.62 0.50", "118 (InGaZn) 1.85 2.11 6.47 6.18 6.64 6.47 0.66", "119 (Ga2Zn) 1.88 1.98 5.29 4.93 5.45 5.30 0.40", "120 (In2Zn2) 2.03 2.30 2.08 -1.91 -2.18 2.06 0.97", "121 (InGaZn) 1.92 2.17 3.71 3.45 3.89 3.71 0.81", "122 (Ga2Zn) 1.83 1.97 5.65 5.30 5.81 5.67 0.19", "123 (In3) 2.13 2.16 1.96 1.72 2.06 1.96 0.15", "124 (InGaZn) 1.88 2.01 -4.50 -4.12 -4.73 -4.49 0.64", "125 (In3Zn) 2.10 2.19 2.23 2.06 2.39 2.23 0.73", "126 (InGaZn) 1.83 2.02 4.87 4.45 5.09 4.86 0.64", "127 (In4) 2.11 2.50 3.15 2.88 3.36 3.14 0.55", "128 (In2Zn2) 2.00 2.26 -3.46 -3.18 -3.76 -3.46 0.89", "129 (Ga2Zn) 1.87 1.99 4.02 3.78 -4.17 4.03 0.98", "130 (In2Ga) 1.82 2.17 5.32 4.94 5.58 5.33 0.20", "131 (In2GaZn) 1.93 2.27 2.73 2.60 2.87 2.71 0.80", "132 (Ga2Zn) 1.84 1.98 5.71 5.27 5.92 5.73 0.38", "133 (Ga2Zn) 1.84 1.97 4.46 4.22 4.55 4.45 0.42", "134 (InGaZn) 1.96 2.03 -3.78 -3.55 -3.95 -3.74 0.47", "135 (Ga2Zn2) 1.89 2.10 -3.02 -2.86 -3.17 -3.04 0.79", "136 (In4) 2.11 2.25 -2.27 -2.12 -2.40 -2.25 0.85", "137 (InGa2) 1.79 2.21 4.28 3.84 4.53 4.29 0.92", "138 (In2Ga) 1.81 2.16 4.87 4.51 5.11 4.87 0.17", "139 (InGaZn) 1.80 2.10 4.80 4.49 4.95 4.79 0.87", "140 (In2GaZn) 1.91 2.35 3.62 3.30 3.82 3.64 0.12", "141 (InGaZn2) 1.86 2.22 -3.64 -3.46 -3.76 -3.65 0.86", "142 (InZn3) 1.89 2.28 -2.14 -1.97 -2.28 -2.14 0.72", "143 (InGaZn2) 1.87 2.19 -2.32 -2.22 -2.40 -2.33 0.42", "144 (In2Zn) 1.97 2.06 4.99 4.43 5.30 4.98 0.35", "145 (In2Ga) 1.84 2.25 3.97 3.65 4.24 3.98 0.20", "146 (In4) 2.11 2.38 2.70 2.45 2.89 2.70 0.79", "147 (In2Ga) 1.85 2.06 5.13 4.76 5.38 5.13 0.47", "148 (InGaZn) 1.85 2.09 -2.91 -2.76 -3.02 -2.93 0.80", "149 (InGa2) 1.86 2.24 4.02 3.78 4.19 4.04 0.55", "150 (InGa2) 1.81 2.14 5.17 4.78 5.42 5.19 0.24", "151 (In2GaZn) 1.98 2.13 -2.35 -2.23 -2.49 -2.35 0.38", "152 (Ga2Zn) 1.82 2.07 -4.69 -4.48 -4.87 -4.71 0.93", "153 (Ga2Zn) 1.83 1.92 5.39 5.02 5.56 5.40 0.57", "154 (InGaZn) 1.84 2.18 -4.36 -4.18 -4.53 -4.36 0.67", "155 (GaZn2) 1.84 2.01 3.85 3.54 4.01 3.85 0.50", "156 (GaZn2) 1.88 2.01 3.17 3.00 3.27 3.17 0.41", "157 (In2GaZn) 1.94 2.28 2.53 2.42 2.55 2.50 0.28", "158 (GaZn2) 1.86 1.95 -3.35 -3.12 -3.53 -3.36 0.81", "159 (InGa2) 1.83 2.13 3.73 3.39 3.93 3.74 0.16", "160 (Ga2Zn) 1.81 1.93 5.35 5.02 5.51 5.37 0.18", "161 (InGaZn2) 1.94 2.17 1.67 1.55 1.78 1.67 0.37", "162 (Ga2Zn) 1.84 1.99 5.51 5.05 5.75 5.53 0.32", "163 (In2Zn) 2.00 2.18 5.67 5.09 6.01 5.67 0.05", "164 (In2Zn2) 2.05 2.26 -3.54 -3.38 -3.75 -3.51 0.70", "165 (InGa2Zn) 1.90 2.28 4.67 4.25 4.90 4.67 0.38", "166 (InGaZn2) 1.90 2.33 1.59 1.40 1.72 1.60 0.89", "167 (InGaZn2) 1.83 2.17 3.17 3.02 3.31 3.18 0.93"], "mean_size_of_C_Q_MHz": {"all": {"r²SCAN": 3.85, "LAK": 3.59, "HSE06": 4.02, "semicore r²SCAN": 3.86}, "the 55 with 3 metals": {"r²SCAN": 4.68, "LAK": 4.35, "HSE06": 4.88, "semicore r²SCAN": 4.69}, "the 41 with 4 metals": {"r²SCAN": 2.74, "LAK": 2.57, "HSE06": 2.87, "semicore r²SCAN": 2.74}}}, "run_times": ["r²SCAN ground state, with core levels and field gradients, in VASP (168 atoms): 1,088 s on 16 vCPUs (AMD EPYC).", "LAK ground state, with core levels and field gradients, in VASP (168 atoms): 921 s on 16 vCPUs (AMD EPYC).", "HSE06 ground state, with core levels and field gradients, in VASP (168 atoms): 3,126 s on 16 vCPUs (AMD EPYC).", "semicore r²SCAN ground state, with core levels and field gradients, in VASP (168 atoms): 2,703 s on 16 vCPUs (Intel Xeon)."]}